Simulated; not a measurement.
{"title": "SiCl₂(g) + H* → SiHCl₂*, at a surface C atom on H-covered 4H-SiC(000-1)", "sort": "insertion in a surface bond", "process": "epitaxy on 4H-SiC from the vapour, or its doping, pretreatment or contamination", "equation": "SiCl₂(g) + H* → SiHCl₂*", "surface": "H-covered 4H-SiC(000-1): the face that ends in C. Each dangling bond bears H. The site is a surface C atom. In the equation, * marks a group on the surface.", "molecules": ["dichlorosilylene"], "series": [{"series": "insertion in a surface bond, as the reaction changes (crystal: 4H-SiC; face: (000-1); cover of the other sites: H; at a surface C atom)", "what_changes": "the reaction", "here": "SiCl₂(g) + H* → SiHCl₂*"}, {"series": "insertion in a surface bond, as the face changes (reaction: SiCl₂(g) + H* → SiHCl₂*; crystal: 4H-SiC; cover of the other sites: H)", "what_changes": "the face", "here": "(000-1), at a surface C atom"}], "method": {"slab": "The slab has 8 atomic layers, and was built at the bulk's r²SCAN+rVV10 lattice constants. Its lowest two layers are held, as is the underside's ending of H. The top's reconstruction and cover were chosen, and weren't tested against others. For this record DFT relaxed all but the 36 held atoms of the slab's 120 (Si₄₈C₄₈H₂₄), in a periodic cell of 10.65 by 10.65 Å at 120° (0.98 nm²) that is 25 Å high.", "dft": "Plane-wave PAW DFT in our DFT code, with a cutoff of 510 eV (around which the plane waves fade out), a 2×2 mesh of k-points shifted from Γ by 0.5 and 0.5 of a step, Gaussian smearing of 0.02 eV and a dipole correction. Each gas is one molecule in a box, at the same cutoff. Structures were converged on r²SCAN+rVV10's own forces, to 0.03 eV/Å unless a doubt says otherwise, by our optimiser, in which a learned potential only chooses the next point. Each energy is then a single point with a search for lower electronic states, magnetic ones included. The values in HSE06-D3(BJ), rev-vdW-DF2 and RPBE are such single points on r²SCAN+rVV10's structures, and not those methods' own minima or saddles. RPBE has no dispersion term, so can put a state that dispersion binds, as it does a large adsorbed molecule, far too high. The values on a finer k-mesh are single points on the same structures. VASP 6.6.1 repeated r²SCAN+rVV10's single points, with its own PAW datasets and a cutoff of 600 eV.", "search": "Paths were searched with the potential PET-MAD (PET-MAD-S 1.6, learned from r²SCAN without spin), with D3(BJ) added. From 1 choice of reacting atoms it relaxed 305 poses with the bonds half made, tried to climb from 23 of them to saddles, and drove the bonds from 30 other starts, and found 6 paths, repeats included. 3 of the lowest paths were then tried in DFT. The record gives one that runs downhill from the gas if there is one, and otherwise the lowest, preferring those without side reactions. Each saddle has a negative curvature in DFT, and was followed down on both sides. A lower path, or another reaction altogether, may exist. Any barrier between the gas and the path's start wasn't searched for in DFT.", "clusters": "A value “on a cluster” is the slab's in HSE06-D3(BJ), plus the named method's less HSE06-D3(BJ)'s on CH10Cl2Si4, which is cut from each structure around the reacting atoms, with H on its 9 cut bonds. A gas is its own cluster. Those runs are our DFT code's, all-electron and scalar-relativistic, with the functionals in x2c-TZVPPall with added diffuse functions, and with no counterpoise correction. CCSD(T) is on restricted Hartree–Fock orbitals, with a frozen core and frozen natural orbitals, in x2c-TZVPPall, and MP2 adds the step to x2c-QZVPPall with diffuse functions, without extrapolating. Whatever the cluster leaves out, such as most of a molecule's binding by dispersion, stays the hybrid's. As a test of the cut, the change from r²SCAN+rVV10 to HSE06-D3(BJ) in the barrier differs by 0.05 eV between cluster and slab, or 3% of that value.", "zero_point_terms": "They are harmonic, from the vibrations of 8 atoms at and around the reacting bonds, with all the others held. Each is for r²SCAN+rVV10's own states, and needn't suit a method whose value is between others.", "warnings": "The optimiser's points go through the program's interface for dynamics, which can warn of a trajectory's energy whenever the search jumps to an unrelated structure. A real change of electronic state at a given structure shows against its single point, and is then listed as a doubt."}, "known_errors": ["This sort of step hasn't been checked against measurements. Where 17 of our saddles' energies from the gas were set against experiments, mostly for small molecules on silicon and metals, r²SCAN+rVV10 was off by 0.38 eV on average (70% of their mean size), and too low in 16. On the same structures the error was 0.30 eV (55%) in rev-vdW-DF2, 0.28 eV (51%) in RPBE.", "In 94 random steps of this kind, a second search with two to four times the tries found a path more than 0.1 eV lower, or one with no barrier, in 6, where barriers averaged 1.0 eV. Six slower ones hadn't ended, and neither search can find a mechanism that wasn't among its routes.", "On our structures, mostly of non-metals, VASP's single points repeated 133 of r²SCAN+rVV10's barriers to 0.008 eV on average (1% of their mean size), and 159 reaction energies to 0.012 eV (1%). A finer k-mesh moved such values by under 0.01 eV on average (under 1%), and by 0.17 eV at most.", "Energies are electronic ones, extrapolated to no smearing, with no zero-point, thermal or entropy terms and no spin–orbit coupling. They hold for this slab and coverage, and the slab's size wasn't varied for this case."], "reacting_bonds": {"site_and_mechanism": "the Si atom enters the C–H bond", "bonds_to_form": ["Si121–C6", "Si121–H119"], "bonds_to_break": ["C6–H119"]}, "outcome": "One saddle was found on the path.", "values": [{"quantity": "barrier", "definition": "The energy of the saddle less that of the path's start.", "eV": {"r²SCAN+rVV10": 1.69, "CCSD(T) on a cluster": 1.9, "HSE06-D3(BJ)": 1.79, "rev-vdW-DF2": 1.8, "RPBE": 2.09, "ωB97M-V on a cluster": 2.07, "r²SCAN+rVV10 on a finer k-mesh": 1.69, "r²SCAN+rVV10 in VASP": 1.69}, "agreement": "The slab's 3 methods with dispersion span 0.11 eV, or 7% of r²SCAN+rVV10's value.", "zero_point_term_to_add_eV": {"r²SCAN+rVV10": -0.09}}, {"quantity": "saddle's energy from the gas", "definition": "The energy of the saddle less that of the reactants apart. It's negative where the saddle lies below the gas's level.", "eV": {"r²SCAN+rVV10": 1.34, "CCSD(T) on a cluster": 1.47, "HSE06-D3(BJ)": 1.26, "rev-vdW-DF2": 1.45, "RPBE": 2.26, "ωB97M-V on a cluster": 1.64, "r²SCAN+rVV10 on a finer k-mesh": 1.34, "r²SCAN+rVV10 in VASP": 1.32}, "agreement": "The slab's 3 methods with dispersion agree on the sign, and span 0.19 eV, or 14% of r²SCAN+rVV10's value. RPBE, without dispersion, has the same sign as r²SCAN+rVV10.", "zero_point_term_to_add_eV": {"r²SCAN+rVV10": -0.1}}, {"quantity": "reverse barrier", "definition": "The energy of the saddle less that of the path's end.", "eV": {"r²SCAN+rVV10": 3.41, "CCSD(T) on a cluster": 3.66, "HSE06-D3(BJ)": 3.51, "rev-vdW-DF2": 3.19, "RPBE": 3.16, "ωB97M-V on a cluster": 3.73, "r²SCAN+rVV10 on a finer k-mesh": 3.41, "r²SCAN+rVV10 in VASP": 3.41}, "agreement": "The slab's 3 methods with dispersion span 0.32 eV, or 9% of r²SCAN+rVV10's value.", "zero_point_term_to_add_eV": {"r²SCAN+rVV10": -0.11}}, {"quantity": "largest rise", "definition": "Each method's own largest rise from one state to a later one, between the reactants and the products, among the states that it calculated. In r²SCAN+rVV10 it's from the path's start to the saddle.", "eV": {"r²SCAN+rVV10": 1.69, "CCSD(T) on a cluster": 1.9, "HSE06-D3(BJ)": 1.79, "rev-vdW-DF2": 1.8, "RPBE": 2.26, "ωB97M-V on a cluster": 2.07, "r²SCAN+rVV10 on a finer k-mesh": 1.69, "r²SCAN+rVV10 in VASP": 1.69}, "agreement": "The slab's 3 methods with dispersion span 0.11 eV, or 7% of r²SCAN+rVV10's value.", "zero_point_term_to_add_eV": {"r²SCAN+rVV10": -0.09}}, {"quantity": "adsorption energy", "definition": "The energy of the path's start less that of the reactants apart. It's negative where the gas binds, before it reacts. Only places near the reacting sites were searched.", "eV": {"r²SCAN+rVV10": -0.35, "CCSD(T) on a cluster": -0.43, "HSE06-D3(BJ)": -0.53, "rev-vdW-DF2": -0.35, "RPBE": 0.17, "ωB97M-V on a cluster": -0.43, "r²SCAN+rVV10 on a finer k-mesh": -0.35, "r²SCAN+rVV10 in VASP": -0.37}, "agreement": "The slab's 3 methods with dispersion agree on the sign, and span 0.18 eV, or 51% of r²SCAN+rVV10's value. RPBE, without dispersion, has the opposite sign to r²SCAN+rVV10.", "zero_point_term_to_add_eV": {"r²SCAN+rVV10": -0.01}}, {"quantity": "reaction energy", "definition": "The energy of the path's end less that of the reactants apart. It's negative where the step releases energy. The product is the minimum in which this path ends, and may not be the lowest.", "eV": {"r²SCAN+rVV10": -2.08, "CCSD(T) on a cluster": -2.19, "HSE06-D3(BJ)": -2.25, "rev-vdW-DF2": -1.74, "RPBE": -0.9, "ωB97M-V on a cluster": -2.09, "r²SCAN+rVV10 on a finer k-mesh": -2.08, "r²SCAN+rVV10 in VASP": -2.09}, "agreement": "The slab's 3 methods with dispersion agree on the sign, and span 0.51 eV, or 25% of r²SCAN+rVV10's value. RPBE, without dispersion, has the same sign as r²SCAN+rVV10.", "zero_point_term_to_add_eV": {"r²SCAN+rVV10": 0.01}}], "rate_constants": {"about": "log₁₀ of rates in s⁻¹ over one saddle at one site, by harmonic transition-state theory. Each takes its method's energies, and r²SCAN+rVV10's quantum vibrations of the atoms that the zero-point terms cover, with those under 50 cm⁻¹ raised to that. The spread is that of the methods with dispersion. It isn't the whole error, since tunnelling, other paths, anharmonic motion and the other atoms' entropy are left out. None is given where a barrier is too low for the theory, or from a molecule that the method binds by under 3kT. They haven't been checked against measurements, and aren't rates of growth or etching.", "tables": [{"of": "From the gas over the saddle. It's for a free site and an ideal gas at 1 Torr, and holds while adsorbed molecules mostly desorb again. None is given where they would mostly fill the site.", "rates": [{"celsius": 1100, "log10_per_second": {"r²SCAN+rVV10": -2.9, "CCSD(T) on a cluster": -3.4, "HSE06-D3(BJ)": -2.6, "rev-vdW-DF2": -3.3, "RPBE": -6.3, "ωB97M-V on a cluster": -4.0}, "spread_in_decades": 1.4}, {"celsius": 1350, "log10_per_second": {"r²SCAN+rVV10": -2.0, "CCSD(T) on a cluster": -2.4, "HSE06-D3(BJ)": -1.8, "rev-vdW-DF2": -2.3, "RPBE": -4.9, "ωB97M-V on a cluster": -2.9}, "spread_in_decades": 1.1}, {"celsius": 1600, "log10_per_second": {"r²SCAN+rVV10": -1.3, "CCSD(T) on a cluster": -1.7, "HSE06-D3(BJ)": -1.1, "rev-vdW-DF2": -1.6, "RPBE": -3.8, "ωB97M-V on a cluster": -2.1}, "spread_in_decades": 1.0}]}, {"of": "From the path's start over the saddle. The molecule can desorb instead, so this doesn't rank gases by how readily they react.", "rates": [{"celsius": 1100, "log10_per_second": {"r²SCAN+rVV10": 6.1, "CCSD(T) on a cluster": 5.3, "HSE06-D3(BJ)": 5.7, "rev-vdW-DF2": 5.7, "RPBE": null, "ωB97M-V on a cluster": 4.7}, "spread_in_decades": 1.4}, {"celsius": 1350, "log10_per_second": {"r²SCAN+rVV10": null, "CCSD(T) on a cluster": 6.4, "HSE06-D3(BJ)": 6.7, "rev-vdW-DF2": null, "RPBE": null, "ωB97M-V on a cluster": 5.9}}, {"celsius": 1600, "log10_per_second": {"r²SCAN+rVV10": null, "CCSD(T) on a cluster": null, "HSE06-D3(BJ)": 7.5, "rev-vdW-DF2": null, "RPBE": null, "ωB97M-V on a cluster": null}}]}, {"of": "Backwards from the path's end over the saddle.", "rates": [{"celsius": 1100, "log10_per_second": {"r²SCAN+rVV10": 1.7, "CCSD(T) on a cluster": 0.8, "HSE06-D3(BJ)": 1.4, "rev-vdW-DF2": 2.6, "RPBE": 2.7, "ωB97M-V on a cluster": 0.6}, "spread_in_decades": 2.0}, {"celsius": 1350, "log10_per_second": {"r²SCAN+rVV10": 3.6, "CCSD(T) on a cluster": 2.9, "HSE06-D3(BJ)": 3.3, "rev-vdW-DF2": 4.3, "RPBE": 4.4, "ωB97M-V on a cluster": 2.7}, "spread_in_decades": 1.6}, {"celsius": 1600, "log10_per_second": {"r²SCAN+rVV10": 5.1, "CCSD(T) on a cluster": 4.4, "HSE06-D3(BJ)": 4.8, "rev-vdW-DF2": 5.7, "RPBE": 5.7, "ωB97M-V on a cluster": 4.2}, "spread_in_decades": 1.5}]}]}, "notes": ["The first search's path had its top at +1.62 eV from the reactants apart in r²SCAN+rVV10, and a saddle at which none of the step's bonds was clearly changing. So the search was repeated from another seed. This record gives the second path. The first's last energy is -2.06 eV."], "states": {"about": "All of these are r²SCAN+rVV10's, unless a key names another method. An atom's number is its place in the cell, and a bonded neighbour is any atom within about 1.3 times the sum of the covalent radii, which at a saddle can be a mere contact. Energies count from the surface before the step, with any arriving gas far away. An imaginary wavenumber is from DFT's curvature along a direction that the optimiser's model gave, so its size is a lower limit. Stiff vibrations are the harmonic ones above 1300 cm⁻¹, of the atoms around the reacting bonds alone. A slab's gap and edges are those of the whole thin slab at its k-points, surface states and underside included, so they aren't the material's own. Those points omit Γ, so they can overstate even the slab's gap, and serve only to compare states. Where a molecule has no bound empty level, its LUMO is a state of its box. The dipole is the whole cell's, and is positive where its positive end is on top.", "in_order": [{"state": "the surface before the step", "is": "a minimum", "lengths_Å": {"C6–H119": 1.1}, "stiff_vibrations_per_cm": [2990], "bonded_neighbours_Å": {"C6": "H119 1.10, Si20 1.87, Si17 1.87, Si16 1.87", "H119": "C6 1.10"}, "bader_charges_e": {"C6": -2.19, "H119": 0.0}, "gap_eV": {"r²SCAN+rVV10": 3.24, "HSE06-D3(BJ)": 3.81}, "band_edges_from_the_vacuum_eV": {"r²SCAN+rVV10": {"highest_filled": -4.17, "lowest_empty": -0.93}, "HSE06-D3(BJ)": {"highest_filled": -4.54, "lowest_empty": -0.73}}, "dipole_e_Å": 1.12}, {"state": "the arriving gas", "is": "a molecule of SiCl₂", "bonded_neighbours_Å": {"Si121": "Cl122 2.08, Cl123 2.08"}, "bader_charges_e": {"Si121": 1.51}, "homo_lumo_gap_eV": {"r²SCAN+rVV10": 3.3, "HSE06-D3(BJ)": 4.12}}, {"state": "the path's start", "is": "a minimum", "energy_eV": -0.35, "lengths_Å": {"Si121–C6": 3.34, "Si121–H119": 2.25, "C6–H119": 1.11}, "stiff_vibrations_per_cm": [2775], "bonded_neighbours_Å": {"C6": "H119 1.11, Si20 1.88, Si17 1.88, Si16 1.88", "H119": "C6 1.11", "Si121": "Cl122 2.09, Cl123 2.09"}, "bader_charges_e": {"C6": -2.14, "H119": -0.06, "Si121": 1.49, "sum over the atoms from the gas": -0.03}, "gap_eV": {"r²SCAN+rVV10": 1.13, "HSE06-D3(BJ)": 1.8}, "dipole_e_Å": 0.91}, {"state": "the saddle", "is": "a saddle", "energy_eV": 1.34, "lengths_Å": {"Si121–C6": 2.25, "Si121–H119": 1.52, "C6–H119": 1.49}, "angles_deg": {"H119–C6–Si121": 42, "C6–H119–Si121": 97}, "imaginary_wavenumber_per_cm": 1313, "stiff_vibrations_per_cm": [2007], "bonded_neighbours_Å": {"C6": "Si16 1.91, Si17 1.92, Si20 1.92, Si121 2.25", "H119": "Si121 1.52", "Si121": "H119 1.52, Cl122 2.07, Cl123 2.07, C6 2.25"}, "bader_charges_e": {"C6": -2.42, "H119": -0.26, "Si121": 2.02, "sum over the atoms from the gas": 0.47}, "gap_eV": {"r²SCAN+rVV10": 2.68, "HSE06-D3(BJ)": 3.31}, "dipole_e_Å": 0.69}, {"state": "the path's end", "is": "a minimum", "energy_eV": -2.08, "lengths_Å": {"Si121–C6": 1.84, "Si121–H119": 1.47, "C6–H119": 2.77}, "stiff_vibrations_per_cm": [2247], "bonded_neighbours_Å": {"C6": "Si121 1.84, Si16 1.91, Si20 1.92, Si17 1.92", "H119": "Si121 1.47", "Si121": "H119 1.47, C6 1.84, Cl122 2.08, Cl123 2.08"}, "bader_charges_e": {"C6": -2.86, "H119": -0.69, "Si121": 2.9, "sum over the atoms from the gas": 1.33}, "gap_eV": {"r²SCAN+rVV10": 3.23, "HSE06-D3(BJ)": 3.81}, "dipole_e_Å": 0.67}]}, "structures": {"about": "Positions in Å of the reacting groups and the atoms that hold them, with the vacuum along +z. The slab is periodic in its plane, so two bonded atoms may be printed a cell apart. The minima and saddles are r²SCAN+rVV10's.", "the path's start": "C6 3.55 3.07 15.62; Si16 4.44 1.53 15.04; Si17 1.76 3.07 15.04; Si20 4.44 4.62 15.04; H119 3.55 3.07 16.73; Si121 3.34 3.46 18.93; Cl122 2.58 1.53 19.22; Cl123 5.39 3.12 19.21", "the saddle": "C6 3.54 3.09 15.76; Si16 4.44 1.53 15.09; Si17 1.76 3.06 15.05; Si20 4.46 4.62 15.05; H119 3.04 4.00 16.82; Si121 3.50 3.16 18.01; Cl122 2.61 1.41 18.66; Cl123 5.46 3.02 18.66", "the path's end": "C6 3.55 3.07 15.76; Si16 4.44 1.53 15.08; Si17 1.76 3.07 15.06; Si20 4.45 4.62 15.06; H119 2.78 4.44 18.04; Si121 3.47 3.22 17.59; Cl122 2.50 1.69 18.61; Cl123 5.28 3.28 18.60"}, "run_times": ["relaxations with the learned potential PET-MAD and D3(BJ) (120 atoms): 24 s on 8 vCPUs (Intel Xeon).", "search for the step's paths with the learned potential PET-MAD and D3(BJ), 2 runs (123 atoms): 3,712 to 4,784 s each on 16 vCPUs (AMD EPYC).", "r²SCAN+rVV10 relaxation in our DFT code, with the learned potential PET-MAD choosing the steps, 7 runs (120 to 123 atoms): 33 to 174 s each on 16 vCPUs (AMD EPYC, Intel Xeon, Intel Xeon 6975P-C).", "r²SCAN+rVV10 single point in our DFT code, with a search for lower electronic states, 18 runs (120 to 123 atoms): 59 to 495 s each on 16 vCPUs (AMD EPYC, AMD EPYC 9755, Intel Xeon).", "r²SCAN+rVV10 relaxation of a molecule in our DFT code, with the learned potential PET-MAD choosing the steps (3 atoms): 15 s on 8 vCPUs (AMD EPYC).", "r²SCAN+rVV10 single point of a molecule in our DFT code, with a search for lower electronic states, 2 runs (3 atoms): 24 to 34 s each on 8 vCPUs (AMD EPYC).", "r²SCAN+rVV10 search for saddles and their ends in our DFT code, with the learned potential PET-MAD choosing the steps, 3 runs (123 atoms): 853 to 8,716 s each on 16 vCPUs (Intel Xeon).", "rev-vdW-DF2 single point of a molecule in our DFT code, with a search for lower electronic states (3 atoms): 11 s on 8 vCPUs (AMD EPYC).", "RPBE single point of a molecule in our DFT code, with a search for lower electronic states (3 atoms): 6 s on 8 vCPUs (AMD EPYC).", "HSE06-D3(BJ) single point of a molecule in our DFT code, with a search for lower electronic states (3 atoms): 16 s on 8 vCPUs (AMD EPYC).", "rev-vdW-DF2 single point in our DFT code, with a search for lower electronic states, 2 runs (120 atoms): 34 to 62 s each on 16 vCPUs (AMD EPYC).", "RPBE single point in our DFT code, with a search for lower electronic states, 2 runs (120 atoms): 32 to 33 s each on 16 vCPUs (AMD EPYC).", "HSE06-D3(BJ) single point in our DFT code, with a search for lower electronic states, 2 runs (120 atoms): 14 s each on one H200.", "rev-vdW-DF2 single points on 3 structures in our DFT code, with a search for lower electronic states, 2 runs (123 atoms): 173 to 414 s each on 16 vCPUs (AMD EPYC, Intel Xeon).", "RPBE single points on 3 structures in our DFT code, with a search for lower electronic states, 2 runs (123 atoms): 249 to 567 s each on 16 vCPUs (Intel Xeon).", "HSE06-D3(BJ) single points on 3 structures in our DFT code, with a search for lower electronic states, 2 runs (123 atoms): 1,131 to 2,548 s each on 16 vCPUs (AMD EPYC, Intel Xeon).", "r²SCAN+rVV10 single points on 3 structures in our DFT code, with a search for lower electronic states, 2 runs (123 atoms): 849 to 1,242 s each on 16 vCPUs (AMD EPYC, Intel Xeon).", "r²SCAN+rVV10 force constants by finite differences in our DFT code, 8 runs (120 to 123 atoms): 207 to 1,806 s each on 16 vCPUs (AMD EPYC, Intel Xeon).", "r²SCAN+rVV10 force constants by finite differences in our DFT code (3 atoms): 42 s on 8 vCPUs (AMD EPYC).", "single points of a molecule or a capped cluster in HSE06-D3(BJ), ωB97M-V, r²SCAN+rVV10, in a triple-zeta basis, in our DFT code, 5 runs (3 to 17 atoms): 6 to 47 s each on 8 vCPUs (AMD EPYC, Intel Xeon).", "CCSD(T) of a molecule or a capped cluster in a triple-zeta basis, with MP2 in a quadruple-zeta one, in our DFT code, 2 runs (3 to 14 atoms): 19 to 68 s each on 8 vCPUs (Intel Xeon).", "CCSD(T) of a molecule or a capped cluster in a triple-zeta basis, with MP2 in a quadruple-zeta one, in our DFT code, 3 runs (17 atoms): 63 to 93 s each on 16 vCPUs (AMD EPYC, Intel Xeon)."]}